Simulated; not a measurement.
{"formula": "Y3Pd7Ge4", "space_group": "C2/m", "property": "orbital make-up of the electronic states", "method": {"name": "r²SCAN, with Löwdin's projections of the states", "program": "our DFT code", "known_error": "In our tests on 61 crystals, our DFT code and VASP agreed within 0.05 eV on a centre and 1 point on a share nine times in ten, but another choice of orbitals often changes a share by 10 to 60% of itself, and typically moves a centre by 0.1 eV, or by 0.3 for an early metal's d and 0.7 for a metal's p."}, "notes": ["Our DFT code projects the states on free atoms' orbitals, made orthogonal by Löwdin's method, and our own script averages over energy, so counts and shares are approximate.", "A shell's centre is the mean energy of the middle 80% of its filled states, over all its element's atoms, and its marks are the means around their 10% and 90% points. Its count includes its share of the bonds, so a formally empty shell has one too.", "Energies are from the Fermi level, and states are counted down to −12 eV, or −17 for Y 4d, Ge 4s and Ge 4p. A shell may have gaps between its marks, so its centre is a mean and needn't be a level. Weight in a distant band can pull a mark far out, and the centre too.", "Densities of states are of both spins, and are converged to about 5%, except beside narrow peaks and in dips. Those at the Fermi level are averaged over about 0.1 eV, so beside a steep edge they take in its tail.", "The rest of the states lies in shells that aren't named, such as most elements' outer s, or in no orbital, as between the atoms. Most metals' empty p shells aren't projected on, so their neighbours' counts and shares take in part of that weight.", "The d shell of Y is wide enough to take in part of the neighbours' states, so its weight in the filled states and at the Fermi level can be too high."], "values": {"filled_shells": {"Y 4d": {"electrons_per_atom": 2.0, "centre_eV": -2.71, "lower_mark_eV": -7.3, "upper_mark_eV": -0.3}, "Pd 4d": {"electrons_per_atom": 9.3, "centre_eV": -3.45, "lower_mark_eV": -5.0, "upper_mark_eV": -1.9}, "Ge 4s": {"electrons_per_atom": 1.4, "centre_eV": -9.25, "lower_mark_eV": -10.2, "upper_mark_eV": -3.6}, "Ge 4p": {"electrons_per_atom": 3.0, "centre_eV": -3.37, "lower_mark_eV": -5.5, "upper_mark_eV": -0.5}}, "states_at_the_fermi_level_per_eV_per_atom": 0.49, "mean_states_per_eV_per_atom_in_ranges_from_the_fermi_level": {"−1.5 to 0 eV": 0.47, "−0.3 to 0 eV": 0.53, "0 to 0.3 eV": 0.46, "0 to 1.5 eV": 0.42}, "shares_at_the_fermi_level_percent": {"Ge 4p": 33, "Pd 4d": 30, "Y 4d": 27, "Ge 4s": 2, "the rest": 8}, "states_at_the_fermi_level_per_eV_per_atom_of_its_element": {"Y 4d": 0.63, "Pd 4d": 0.29, "Ge 4s": 0.035, "Ge 4p": 0.56}}, "structure": {"cell": {"a": 15.668, "b": 4.076, "c": 9.527, "beta": 125.34}, "sites": [["Y", "2a", 0, 0, 0], ["Y", "4i", 0.3255, 0, 0.3288], ["Pd", "2c", 0, 0, 0.5], ["Pd", "4i", 0.1693, 0, 0.4251], ["Pd", "4i", 0.3066, 0, 0.9679], ["Pd", "4i", 0.4897, 0, 0.7168], ["Ge", "4i", 0.109, 0, 0.8259], ["Ge", "4i", 0.3355, 0, 0.7343]], "relaxed_in": "r²SCAN", "starting_structure": "a calculated one from the Alexandria database"}, "ground_state": {"method": "r²SCAN", "program": "our DFT code", "energy_above_hull_meV_per_atom": 3, "magnetic_order": "none"}, "notes_on_the_results": {"notes": ["Within 1.5 eV of the Fermi level the density of states, per eV and atom and averaged over about 0.1 eV, is highest (0.64) at −0.35 eV. Within 1.5 eV of the Fermi level it is lowest (0.29) at +1.20 eV."]}, "run_times": {"this_property": ["Our DFT code, r²SCAN single point with density of states (14 atoms, 10×10×10 k-mesh, 18×18×18 k-mesh for the density of states): 4.3 min on 16 vCPUs (AMD EPYC)."]}}